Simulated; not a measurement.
{"formula": "CaIn2Bi5", "space_group": "I4/mmm", "property": "electric field gradients and quadrupole couplings", "method": {"name": "r²SCAN+rVV10", "program": "dft", "known_error": "In our tests on 74 crystals, 83 quadrupole couplings of various elements lay typically 10% from the measured ones, and within 25% four times in five, though small ones can be far off."}, "notes": ["The gradients are for atoms at rest. Vzz is the tensor's principal value of largest size. A coupling is the size of eQVzz/h, for the isotope's tabulated quadrupole moment Q (Stone, IAEA, INDC(NDS)-0833, 2021, and for Bi arXiv:2503.19488). A site's number counts its element's sites in the structure's order. The gradients are calculated with harder PAW data than usual, which can change the gradients at elements other than Bi by about a tenth.", "Spin–orbit coupling is left out, which can move the gradients at and beside In and Bi. In our tests it moved some heavy elements' by next to nothing, and Bi's in Bi₂Se₃ by over half."], "caution": "Some of these results are doubtful; see the notes after them.", "values": {"sites": {"Ca": {"Vzz_1e21_V_per_m2": -0.37, "asymmetry": 0.0, "isotope": "43Ca", "quadrupole_coupling_size_MHz": 0.363, "highest_NQR_line_MHz": 0.078}, "In": {"Vzz_1e21_V_per_m2": 2.06, "asymmetry": 0.76, "isotope": "115In", "quadrupole_coupling_size_MHz": 38.5, "highest_NQR_line_MHz": 6.1}, "Bi1": {"Vzz_1e21_V_per_m2": -18.7, "asymmetry": 0.0, "Vzz_axis": "along c (towards a neighbouring Ca)", "isotope": "209Bi", "quadrupole_coupling_size_MHz": 191, "highest_NQR_line_MHz": 31.9}, "Bi2": {"Vzz_1e21_V_per_m2": -54.5, "asymmetry": 0.74, "Vzz_axis": "towards a neighbouring Ca", "isotope": "209Bi", "quadrupole_coupling_size_MHz": 556, "highest_NQR_line_MHz": 88.4}}}, "structure": {"cell": {"a": 8.232, "c": 6.964}, "sites": [["Ca", "2a", 0, 0, 0], ["In", "4c", 0, 0.5, 0], ["Bi", "2b", 0, 0, 0.5], ["Bi", "8f", 0.25, 0.25, 0.25]], "relaxed_in": "r²SCAN+rVV10", "starting_structure": "a calculated one from the Alexandria database"}, "ground_state": {"method": "r²SCAN+rVV10", "program": "dft", "energy_above_hull_meV_per_atom": 119, "magnetic_order": "none"}, "notes_on_the_results": {"notes": ["By Löwdin's projections, Bi1's p orbital along the axis of Vzz holds 1.11 electrons, and the two across it 1.01 each on average; Bi2's p orbital along the axis of Vzz holds 1.24 electrons, and the two across it 0.97 each on average. These counts move charge from anions to cations, so they compare only between sites with like neighbours, and to about 0.03 electron. In our tests such counts followed large changes of a gradient, but not always those of about 10%.", "At Ca and In, a coarser mesh of k-points may change the gradient by up to a quarter, or by 0.04 × 10²¹ V/m² where it is small."]}, "run_times": {"this_property": ["r²SCAN+rVV10 single point with electric field gradients, 2 runs (8 atoms, 800 eV cutoff): 28 s (768 k-points) and 49 s (12×12×12 k-mesh) on 16 vCPUs (AMD EPYC).", "r²SCAN+rVV10 single point (8 atoms, 360 k-points): 28 s on 4 vCPUs (AMD EPYC).", "Together these used 22 vCPU-minutes."]}}